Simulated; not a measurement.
{"formula": "LaPdCuAl5", "space_group": "Imm2", "property": "plasma frequency and Fermi velocity", "method": {"name": "r²SCAN", "program": "The DFT code and BoltzTraP2 26.3.1", "known_error": "In our tests on 28 metals, its plasma frequencies missed the measured ones by 13% in the median and were mostly too high, most of all in the magnets Fe and FeSn, at 1.7 and 2.6 times the measured."}, "notes": ["BoltzTraP2 interpolated the bands from 244 irreducible k-points. The sums over the Fermi surface are at 300 K, without spin–orbit coupling. The plasma frequency is Drude's, unscreened. All electrons are taken to have one mean free path λ, which isn't calculated. Correlations that make electrons heavier are left out."], "values": {"plasma_frequency_eV": 4.47, "rms_fermi_velocity_1e5_m_per_s": 6.69, "resistivity_times_mean_free_path_1e-16_ohm_m2": 17.3, "lowest_plasma_frequency_eV": 4.03, "highest_plasma_frequency_eV": 4.98, "resistivity_times_mean_free_path_along_best_axis_1e-16_ohm_m2": 14.2, "resistivity_times_mean_free_path_along_worst_axis_1e-16_ohm_m2": 20.7}, "structure": {"cell": {"a": 4.089, "b": 7.204, "c": 9.81}, "sites": [["La", "2a", 0, 0, 0], ["Pd", "2b", 0, 0.5, 0.2335], ["Cu", "2b", 0, 0.5, 0.7486], ["Al", "2b", 0, 0.5, 0.9887], ["Al", "4d", 0, 0.1865, 0.3425], ["Al", "4d", 0, 0.1884, 0.6459]], "relaxed_in": "r²SCAN", "starting_structure": "a calculated one from the Open Quantum Materials Database"}, "ground_state": {"method": "r²SCAN", "program": "dft", "energy_above_hull_meV_per_atom": 0, "magnetic_order": "none"}, "notes_on_the_results": {"notes": ["The plasma frequency is 4.98 eV along a, 4.33 along c and 4.03 along b, with a root mean square of 4.47. On their own k-mesh, these sums have 0.31 states per eV and atom at the Fermi level.", "The resistivity times λ is 14.2 × 10⁻¹⁶ Ω m² along a, 18.4 along c and 20.7 along b, with a harmonic mean of 17.3."]}, "run_times": {"this_property": ["r²SCAN single point with band energies (8 atoms, 288 k-points, bands at 98 k-points): 25 s on 4 vCPUs (AMD EPYC).", "r²SCAN single point with band energies, 2 runs (8 atoms, 288 k-points): 13 s (bands at 244 k-points) and 16 s (bands at 320 k-points) on 16 vCPUs (AMD EPYC).", "BoltzTraP2, band interpolation and Boltzmann transport, 2 runs (8 atoms, 4 bands): 6 s (98 irreducible k-points) and 6 s (244 irreducible k-points) on 4 vCPUs (AMD EPYC).", "Together these used 10 vCPU-minutes."]}}